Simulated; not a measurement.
{"formula": "Mn3Ir5", "space_group": "Cmmm", "property": "phonon-limited electrical resistivity", "method": {"name": "Harmonic phonons and their coupling to each spin's electrons by linear response in PBEsol, without spin–orbit coupling, and then the Boltzmann equation with the spins held in the ground state's order, whose result our own script scales to the converged plasma energies", "program": "dft", "known_error": "It leaves out magnons and disorder of the spins, and in our tests it gave 0.24 to 0.79 times the measured resistivities of seven magnets that are ordered at 300 K, and Fe's current a polarisation of 21%, against 77% measured in a film (arXiv:2412.20531)."}, "notes": ["Its metals are perfectly ordered here, and a real alloy of them may not be. The resistivity is the ordered model's. Scattering by disorder is left out, and can far outweigh the phonons', so the disordered alloy's may be many times higher.", "The mesh of phonons stands for a supercell 11 Å wide.", "The resistivity that is given without an axis is the inverse of the conductivity's mean over directions, any mean free path is a mean too, and each plasma energy a root mean square.", "The current is shared between the spins by Ziman's formula, as if only phonons scattered, and no collision flipped a spin.", "Magnons and disorder of the spins are left out. They add to the resistivity and mix the two spins' currents, the more so the nearer the ordering temperature is, which isn't calculated here. Spin–orbit coupling, which mixes the spins, is left out too, and may matter with Ir.", "A magnet's phonons are interpolated plainly, with no correction from the mesh for the Fermi surface, which can put λ a fifth or more off.", "These numbers are for spins that are held in order, which can itself make directions differ. If the real crystal orders only below 300 K, or not at all, then at 300 K its current isn't polarised, and any disordered moments may scatter more than the phonons do.", "It's in PBEsol since we don't run r²SCAN's linear response on magnets.", "The remaining notes are on the crystal's structure and ground state.", "r²SCAN can give a metal moments that are too large, or that the real one lacks, and can choose the wrong order.", "r²SCAN's large moments on Mn made several metals' volumes over 5% too large in our tests."], "caution": "Some of these results are doubtful; see the notes after them.", "structure": {"cell": {"a": 7.438, "b": 7.696, "c": 3.849}, "sites": [["Mn", "2a", 0, 0, 0], ["Mn", "4j", 0, 0.2565, 0.5], ["Ir", "2b", 0.5, 0, 0], ["Ir", "4e", 0.25, 0.25, 0], ["Ir", "4h", 0.2467, 0, 0.5]], "relaxed_in": "r²SCAN", "starting_structure": "a calculated one from the Alexandria database"}, "values": {"resistivity_300K_microohm_cm": 16, "resistivity_by_axis_300K_microohm_cm": {"a": 17, "b": 15, "c": 16}, "current_weighted_mean_free_path_300K_nm": 8.1, "currents_spin_polarisation_towards_the_majority_percent": -14, "largest_size_of_that_polarisation_along_any_direction_percent": 17, "carriers_by_spin": {"majority": {"plasma_energy_eV": 4.0, "states_at_fermi_level_per_eV_per_atom": 0.47, "electron_phonon_coupling_lambda": 0.5, "transport_electron_phonon_coupling": 0.53}, "minority": {"plasma_energy_eV": 3.3, "states_at_fermi_level_per_eV_per_atom": 0.2, "electron_phonon_coupling_lambda": 0.27, "transport_electron_phonon_coupling": 0.28}}}, "ground_state": {"method": "r²SCAN", "program": "dft", "energy_above_hull_meV_per_atom": 37, "magnetic_order": "ferrimagnetic"}, "notes_on_the_results": {"notes": ["The values aren't for the structure given, but for the one to which it relaxes again in PBEsol, where its volume is 4.5% smaller. The moments within its atoms' spheres are 30% below the ground state's, and its net moment is 1.92 μB per formula unit, against the ground state's 2.05.", "Any mean free path isn't scaled to the converged plasma energies, and its convergence wasn't checked. With an eighth of the points on the mesh for the Fermi surface, the resistivity differs by up to 1%. For any spin that carries much of the current, the full mesh's density of states is within 3% of the converged one. The phonons' own mesh wasn't refined. The phonons were calculated directly at none of the wavevectors that would double the primitive cell, so an instability there could be missed."]}, "run_times": {"this_property": ["PBEsol single point, 2 runs (8 atoms, spin-polarised): 9 s (72 k-points) and 46 s (900 k-points) on 4 vCPUs (Intel Xeon).", "PBEsol relaxation (8 atoms, 350 k-points, spin-polarised, 6 steps): 14 s on 16 vCPUs (Intel Xeon).", "PBEsol DFPT electron–phonon coupling with its ground state and Boltzmann resistivity (8 atoms, 9×9×9 k-mesh, 3×3×3 q-mesh, 22×22×22 fine k- and q-mesh, spin-polarised): 2.3 h on 60 vCPUs (Intel Xeon).", "Together these used 139 vCPU-hours."]}}